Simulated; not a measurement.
{"formula": "Cu3VS4", "space_group": "P-43m", "property": "surface energy and band edges", "of": {"face": "(1 0 0)", "terminations": ["Cu, with 2 S at 1.42 Å beneath it as cut", "2 S, with Cu2V at 1.27 Å beneath it as cut"]}, "method": {"name": "r²SCAN on a slab", "program": "dft"}, "notes": ["The cut breaks 6.9 Cu–S (2.29 Å) bonds per nm², besides 3.5 Cu–V (2.69 Å) contacts, for the two new faces together.", "The slab's two sides differ, so its energy and stress are their means, and any pair of numbers is in the order of the terminations.", "The slab is bare and stoichiometric. A learned potential (PET-OMat) chose its cut.", "The remaining notes are on the crystal's structure and ground state.", "r²SCAN puts Cu's and Ag's filled d levels too high, so such a compound's gap is typically 0.6 to 1.1 eV too narrow, and can close."], "caution": "Some of these results are doubtful; see the notes after them.", "structure": {"cell": {"a": 5.375}, "sites": [["Cu", "3c", 0, 0.5, 0.5], ["V", "1b", 0.5, 0.5, 0.5], ["S", "4e", 0.2632, 0.2632, 0.2632]], "relaxed_in": "r²SCAN", "starting_structure": "a measured one from the Crystallography Open Database", "slab": {"atoms": 32, "thickness_A": 21.5, "surface_cell": {"a": 5.38, "b": 5.38, "gamma": 90.0}}}, "values": {"mean_surface_energy_J_per_m2": null, "ionisation_energy_eV": null, "electron_affinity_eV": null}, "ground_state": {"method": "r²SCAN", "program": "dft", "energy_above_hull_meV_per_atom": 0, "magnetic_order": "none"}, "notes_on_the_results": {"notes": ["As cut, the slab has an electric field inside, from a polar cut or from charge that passes between its sides, and it wasn't relaxed. Another termination of this face needn't have one. Such a field tilts a slab's levels, and makes its energy depend on its thickness. So its figures are unreliable, and none is given as a value."], "on_the_method": {"known_error": "None applies, since it gives no value."}}, "run_times": {"this_property": ["The learned potential PET-OMat, first guess at the structure, which DFT may not use (8 atoms): 10 s on 4 vCPUs (AMD EPYC).", "The learned potential PET-OMat, screening and relaxations of candidate slabs, 3 runs (at most 128 atoms): from 46 s (1 face) to 3.6 min (8 faces) on 16 vCPUs, summing to 5.6 min.", "r²SCAN single point, 13 runs: from 7 s (8 atoms, 80 k-points) to 82 s (48 atoms, 16 k-points, cell with vacuum) on 4 vCPUs, summing to 7.7 min.", "r²SCAN single point, 6 runs (cell with vacuum): from 32 s (32 atoms, 64 k-points) to 1.8 min (32 atoms, 121 k-points) on 16 vCPUs (Intel Xeon), summing to 6.4 min.", "r²SCAN relaxation in a fixed cell (48 atoms, 9 k-points, cell with vacuum, 5 steps): 51 s on 4 vCPUs (Intel Xeon 6975P-C).", "r²SCAN relaxation in a fixed cell, 6 runs (cell with vacuum): from 18 s (40 atoms, 9 k-points, 4 steps) to 70 s (48 atoms, 25 k-points, 4 steps) on 16 vCPUs, summing to 3.6 min.", "r²SCAN single point with band energies, 3 runs (cell with vacuum): from 45 s (48 atoms, 64 k-points, bands at 7 k-points) to 1.9 min (40 atoms, 12 k-points, bands at 29 k-points) on 16 vCPUs, summing to 3.8 min.", "r²SCAN single point with band energies, 2 runs (8 atoms, bands at 1 k-point): 5 s (5×5×5 k-mesh) and 5 s (54 k-points) on 4 vCPUs (Intel Xeon).", "HSE06 single point with band energies (8 atoms, 5×5×5 k-mesh, bands at 4 k-points): 28 s on 16 vCPUs (Intel Xeon).", "HSE06 single point, 3 runs (cell with vacuum): from 70 s (32 atoms, 9 k-points) to 5.0 min (48 atoms, 9 k-points) on 16 vCPUs, summing to 7.5 min.", "Together these used 7.9 vCPU-hours.", "These runs were for 4 cuts of its faces together."]}}